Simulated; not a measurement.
{"formula": "TlOsO4", "space_group": "I4_1/a", "property": "electric field gradients and quadrupole couplings", "method": {"name": "r²SCAN", "program": "dft", "known_error": "These runs use the DFT code's usual PAW data, as the ground state did."}, "notes": ["The gradients are for atoms at rest. Vzz is the tensor's principal value of largest size. A coupling is the size of eQVzz/h, for the isotope's tabulated quadrupole moment Q (Stone, IAEA, INDC(NDS)-0833, 2021).", "Spin–orbit coupling is left out, which can move the gradients at and beside Tl and Os. In our tests it moved some heavy elements' by next to nothing, and Bi's in Bi₂Se₃ by over half.", "We haven't compared a gradient at Tl and Os with measurement, so the known error doesn't cover it.", "The gradients are those of the magnetic state, whose order, uneven filling of the orbitals or slight distortion can give a site a gradient or an asymmetry that the structure's symmetry forbids. Where it makes a site's atoms differ, the largest is given. An NQR line leaves out the hyperfine field of that order, which would split it.", "The gradient at Os depends on how its open d shell is filled, which spin–orbit coupling, left out here, can change. In our tests on four salts of Fe with nearly degenerate d orbitals, the splittings were mostly 1.6 to 3 times too large.", "The remaining notes are on the crystal's structure and ground state.", "Without a U, r²SCAN can turn an insulating oxide or halide with moments into a metal.", "r²SCAN can give a metal moments that are too large, or that the real one lacks, and can choose the wrong order."], "caution": "Some of these results are doubtful; see the notes after them.", "structure": {"origin_choice": 2, "cell": {"a": 5.859, "c": 12.629}, "sites": [["Tl", "4a", 0, 0.25, 0.125], ["Os", "4b", 0, 0.25, 0.625], ["O", "16f", 0.13, 0.0313, 0.6966]], "relaxed_in": "r²SCAN", "starting_structure": "a calculated one, made by putting other elements into a structure from the Materials Project or the Crystallography Open Database and relaxing it with the learned potential PET-OMat"}, "values": {"sites": {"Tl": {"Vzz_1e21_V_per_m2": 1.89, "asymmetry": 0.0}, "Os": {"Vzz_1e21_V_per_m2": -12.6, "asymmetry": 0.0, "Vzz_axis": "along c", "isotope": "189Os", "quadrupole_coupling_size_MHz": 262, "highest_NQR_line_MHz": 131}, "O": {"Vzz_1e21_V_per_m2": 6.75, "asymmetry": 0.81, "isotope": "17O", "quadrupole_coupling_size_MHz": 4.18, "highest_NQR_line_MHz": 1.14}}}, "ground_state": {"method": "r²SCAN", "program": "dft", "energy_above_hull_meV_per_atom": 30, "magnetic_order": "antiferromagnetic"}, "notes_on_the_results": {"notes": ["By Löwdin's projections in the DFT code, Os's d orbitals hold 5.54 electrons, and dxy + dx²−y² − (dxz + dyz)/2 − dz² is −0.35, with z along the axis of Vzz. These counts move charge from anions to cations, so they compare only between sites with like neighbours, and to about 0.03 electron. A positive imbalance makes Vzz more positive, but uneven p orbitals, which aren't counted, often outweigh it.", "At Tl and O, a coarser mesh of k-points may change the gradient by up to a quarter, or by 0.04 × 10²¹ V/m² where it is small.", "Where the asymmetry is near 1, Vzz's sign and axis say little.", "The remaining notes are on the crystal's structure and ground state.", "The Os ions lie on a symmetry axis and, by a rough count from the net moment, may have their d level partly filled, and no run started from a Jahn–Teller distortion that alternates from ion to ion. So r²SCAN could have missed a gap that needs such a distortion, or an order of the orbitals or charges."]}, "run_times": {"this_property": ["r²SCAN single point with electric field gradients (12 atoms, 864 k-points, spin-polarised): 39 s on 16 vCPUs (Intel Xeon).", "r²SCAN single point with electric field gradients on a coarser k-mesh as a check (12 atoms, 432 k-points, spin-polarised): 1.8 min on 4 vCPUs (Intel Xeon).", "r²SCAN single point (12 atoms, 432 k-points, spin-polarised): 56 s on 16 vCPUs (Intel Xeon).", "Together these used 33 vCPU-minutes."]}}